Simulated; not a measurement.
{"formula": "K2GeF6", "space_group": "P-3m1", "property": "surface energy and band edges", "of": {"face": "(0 0 0 1)", "termination": "K, with 3 F at 0.37 Å beneath it as cut"}, "method": {"name": "r²SCAN on a slab, with HSE06 for the band edges that are marked so", "program": "dft", "known_error": "In our tests on ten faces, ionisation energies were on average 0.4 eV off in HSE06 and 0.8 in r²SCAN, and up to 1.1 and 1.7 too low (MgO), and seven faces' affinities 0.3 and 0.4 eV off on average, and up to 0.9 and 1.2; the surface energy is untested."}, "notes": ["The cut breaks 22.0 K–F (2.82 Å) bonds per nm², for the two new faces together.", "The slab is bare and stoichiometric. A learned potential (PET-OMat) chose its cut and starting positions, from which r²SCAN relaxed it, with its middle held. A reconstruction may have been missed.", "The remaining notes are on the crystal's structure and ground state.", "The gap of a halide in r²SCAN is typically 25 to 35% too narrow, by our tests."], "caution": "Some of these results are doubtful; see the notes after them.", "structure": {"cell": {"a": 5.61, "c": 4.614}, "sites": [["K", "2d", "1/3", "2/3", 0.2991], ["Ge", "1a", 0, 0, 0], ["F", "6i", 0.1539, 0.8461, 0.7805]], "relaxed_in": "r²SCAN", "starting_structure": "a measured one from the Crystallography Open Database", "slab": {"atoms": 45, "thickness_A": 23.1, "surface_cell": {"a": 5.61, "b": 5.61, "gamma": 120.0}}}, "values": {"surface_energy_J_per_m2": 0.18, "ionisation_energy_eV": 8.36, "electron_affinity_eV": 1.09, "ionisation_energy_hse06_eV": 9.53, "electron_affinity_hse06_eV": 0.78, "gap_at_face_eV": 7.27, "tensile_surface_stress_averaged_over_directions_N_per_m": -0.1, "outer_atoms_move_out_from_slab_middle_A": {"K": -0.19}}, "ground_state": {"method": "r²SCAN", "program": "dft", "energy_above_hull_meV_per_atom": 0, "magnetic_order": "none"}, "notes_on_the_results": {"notes": ["The gap is wider than any in our tests, so the band edges may be off by more than in those."]}, "run_times": {"this_property": ["The learned potential PET-OMat, first guess at the structure, which DFT may not use (9 atoms): 7 s on 4 vCPUs (AMD EPYC).", "The learned potential PET-OMat, screening and relaxations of candidate slabs, 3 runs (at most 128 atoms): from 54 s (1 face) to 5.7 min (12 faces) on 16 vCPUs (AMD EPYC), summing to 7.6 min.", "r²SCAN relaxation in a fixed cell (27 atoms, 9 k-points, cell with vacuum, 6 steps): 19 s on 4 vCPUs (AMD EPYC).", "r²SCAN relaxation in a fixed cell, 5 runs (cell with vacuum): from 11 s (45 atoms, 9 k-points, 3 steps) to 17 s (36 atoms, 9 k-points, 5 steps) on 16 vCPUs (AMD EPYC), summing to 70 s.", "r²SCAN single point, 9 runs: from 5 s (9 atoms, 96 k-points) to 23 s (36 atoms, 9 k-points, cell with vacuum) on 4 vCPUs (AMD EPYC), summing to 1.9 min.", "r²SCAN single point, 3 runs (cell with vacuum): from 13 s (45 atoms, 20 k-points) to 22 s (54 atoms, 16 k-points) on 16 vCPUs (AMD EPYC), summing to 49 s.", "r²SCAN single point with band energies, 3 runs (cell with vacuum): from 27 s (45 atoms, 16 k-points, bands at 12 k-points) to 38 s (54 atoms, 16 k-points, bands at 26 k-points) on 16 vCPUs, summing to 92 s.", "r²SCAN single point with band energies, 2 runs (9 atoms, bands at 1 k-point): 5 s (48 k-points) and 5 s (80 k-points) on 4 vCPUs (AMD EPYC).", "HSE06 single point with band energies (9 atoms, 48 k-points, bands at 2 k-points): 10 s on 16 vCPUs (AMD EPYC).", "HSE06 single point, 3 runs (9 k-points, cell with vacuum): from 18 s (27 atoms) to 45 s (36 atoms) on 16 vCPUs (AMD EPYC), summing to 81 s.", "Together these used 3.5 vCPU-hours.", "These runs were for 3 cuts of its faces together."]}}